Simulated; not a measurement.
{"formula": "K3Na3PuI8", "space_group": "R-3m", "property": "relaxed structure and formation energy", "method": {"name": "r²SCAN+U (U = 1 eV on Pu)", "program": "dft", "known_error": "On 18 oxides and halides of Np and Pu in our tests, each left out of the fit of its elements' energies, it missed measured formation enthalpies by 0.04 eV per atom on average, but, partly against estimated enthalpies, it put some halides 0.05 to 0.27 too low."}, "notes": ["A learned potential took the relaxation's first steps, and DFT finished it. No distortion of lower symmetry was looked for, except any that an order of spins or orbitals brings, so the crystal may be unstable against one.", "The values with spin–orbit coupling rest on a further run, with no atom moved and the spins started along c. All the others leave it out.", "The hull is built from a list of measured and predicted phases of these elements, in the same method. Most of those were relaxed by a learned potential and then loosely by DFT, which in a few left the potential's cell as it was.", "The energies of the metals with a U, and of O₂, F₂ and Cl₂, each have a shift that is fitted to measured formation enthalpies.", "The density takes Pu's mass number as 244.", "A label such as I1 counts that element's sites, in the structure's order.", "The formation energy is relative to bcc K, bcc Na, Pu's fitted energy and solid I₂.", "Our list of phases has no other structure of this formula, so none was compared.", "In our tests, r²SCAN+U put plutonium's dihalides, Pu₂Cl₅ and Pu₂Br₅ 40 to 110 meV per atom below mixtures of the metal and the trihalide. That is doubtful, since a study of the phase diagram of Pu and PuCl₃ found no lower chloride (Los Alamos report LADC-5728).", "The moments on plutonium are the spins alone, without the orbital moment, which opposes the spin and is usually as large or larger. The real moments on plutonium, and their order, may be quite different, or they may vanish. With five 5f electrons plutonium's real moment is about 1 μB at most, and with six it is zero, so a larger spin here doesn't mean a larger real moment.", "Plutonium has no stable isotope, so this crystal is radioactive.", "Its two gaps alone don't show whether spin–orbit coupling has inverted the bands.", "The formation energy isn't corrected for spin–orbit coupling.", "In our tests on NpO₂ and PuO₂, the gap in r²SCAN+U was 0.9 to 1.4 eV too narrow (against the measured gaps in McCleskey et al., J. Appl. Phys. 113, 013515, 2013).", "With spin–orbit coupling a gap in r²SCAN+U is usually too narrow, unless the bands are inverted, so it needn't be nearer the real one than the gap without.", "r²SCAN+U can choose the wrong magnetic order, or give one to a crystal that really has none."], "caution": "Some of these results are doubtful; see the notes after them.", "structure": {"cell": {"a": 9.419, "c": 24.256}, "sites": [["K", "9d", 0.5, 0, 0.5], ["Na", "9e", 0.5, 0, 0], ["Pu", "3a", 0, 0, 0], ["I", "6c", 0, 0, 0.2584], ["I", "18h", 0.1665, 0.8335, 0.0749]], "relaxed_in": "r²SCAN+U (U = 1 eV on Pu)", "before_relaxation": {"source": "a calculated one from the Alexandria database", "space_group": "R-3m", "cell": {"a": 9.502, "c": 24.476}, "sites": [["K", "9d", 0.5, 0, 0.5], ["Na", "9e", 0.5, 0, 0], ["Pu", "3a", 0, 0, 0], ["I", "6c", 0, 0, 0.2586], ["I", "18h", 0.1642, 0.8358, 0.0738]]}}, "values": {"formation_energy_eV_per_atom": -1.562, "energy_above_hull_meV_per_atom": 11, "band_gap_eV": 0.98, "gap_is_direct": true, "least_direct_gap_eV": 0.98, "density_g_per_cm3": 3.86, "volume_Å3_per_atom": 41.41, "magnetic_order": "ferromagnetic", "kind_of_order_is_decided_in_this_method": false, "net_moment_μB_per_formula_unit": 6.0, "band_gap_with_spin_orbit_eV": 0.62, "dimensions_of_bonding": 3, "is_polar": false, "nearest_neighbours_Å": {"Na–I": 3.27, "Pu–I": 3.27, "K–I": 3.51}, "neighbours": {"K": "6 I at 3.51 Å [KI₆ octahedron, angles 84 to 96°]", "Na": "6 I at 3.27 Å [NaI₆ octahedron]", "Pu": "6 I at 3.27 Å [PuI₆ octahedron]", "I1": "3 Na at 3.27 Å and 3 K at 3.51 Å", "I2": "1 Pu at 3.27 Å, 2 Na at 3.27 Å and 2 K at 3.51 Å"}, "lowest_mixture_of_other_formulas": [{"formula": "KI", "space_group": "Fm-3m", "share_of_atoms": 0.4, "formation_energy_eV_per_atom": -1.71, "structure_is_from": "the Materials Project"}, {"formula": "NaI", "space_group": "Fm-3m", "share_of_atoms": 0.4, "formation_energy_eV_per_atom": -1.484, "structure_is_from": "the Materials Project"}, {"formula": "PuI2", "space_group": "P6_3mc", "share_of_atoms": 0.2, "formation_energy_eV_per_atom": -1.474, "structure_is_by_analogy": true}], "energy_above_that_mixture_meV_per_atom": 11}, "notes_on_the_results": {"notes": ["Through its 6 I, Na shares edges with 4 Na and 2 Pu. Through its 6 I, Pu shares edges with 6 Na. That count leaves out K.", "The magnetic order is undecided, since the lowest states are too close to rank with confidence. The spins lie 9.4 Å or more apart and hardly couple, so they would be paramagnetic at all but the lowest temperatures.", "The gap depends on the order: in r²SCAN+U and on the same k-points, another state, with opposed spins and no net moment, has a gap that is 0.06 eV wider.", "Occupations of the f shells' natural orbitals, out of 1 for each spin, with U = 1 eV on Pu: Pu, majority 1.00 × 4, 0.99 × 2, 0.02 and minority 0.01 × 4, 0.00 × 3. These 5f orbitals are found without spin–orbit coupling, which would mix them, so the real states are combinations of them.", "The electrons with a U may settle in several states, and this is the lowest that a search found in this cell. The orbitals with a U have less symmetry than the starting structure, and the atoms were free to follow.", "The band gap is direct, at Γ. Both edges of the gap belong to the majority spin. The valence bands are as high at the zone-boundary point k = (0.5, 0, 0.5), to within 0.01 eV. Here k is in the reciprocal axes of the conventional cell."]}, "run_times": {"relaxation_and_ground_state": ["The learned potential PET-OMat, first guess at the structure, which DFT may not use (15 atoms): 8 s on 4 vCPUs (Intel Xeon).", "r²SCAN+U single point, 5 runs (15 atoms, spin-polarised): from 1.7 min to 5.9 min (both of those: 16 k-points) on 4 vCPUs (Intel Xeon), summing to 16 min.", "r²SCAN+U single point, 10 runs (spin-polarised): from 35 s (15 atoms, 30 k-points, light settings) to 1.7 min (15 atoms, 4×4×4 k-mesh) on 16 vCPUs (Intel Xeon), summing to 10 min.", "r²SCAN+U search for the lowest filling of the orbitals, 2 runs (15 atoms, spin-polarised, light settings): 2.1 min (6 k-points) and 28 min (9 k-points) on 4 vCPUs (Intel Xeon).", "r²SCAN+U relaxation, 4 runs (spin-polarised): from 41 s (15 atoms, 3×3×3 k-mesh, 2 steps) to 9.0 min (30 atoms, 32 k-points, 2 steps) on 16 vCPUs, summing to 18 min.", "r²SCAN+U single point with band energies, 3 runs (15 atoms, spin-polarised): from 45 s (4×4×4 k-mesh, bands at 36 k-points) to 2.0 min (4×4×4 k-mesh, bands at 77 k-points) on 16 vCPUs, summing to 4.2 min.", "r²SCAN+U+SOC single point with band energies (15 atoms, 24 k-points, bands at 14 k-points): 30 min on 16 vCPUs (Intel Xeon).", "r²SCAN+U+SOC single point with band energies (15 atoms, 24 k-points, with a search for the band edges over many further k-points): 44 min on 32 vCPUs (Intel Xeon).", "Together these used 43 vCPU-hours."]}}